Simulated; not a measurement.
{"material": "amorphous SiO₂/largely crystalline HfO₂ with an oxide layer of 75% Ga and 25% Tl", "family": "dipole layers between amorphous silica and largely crystalline hafnia", "design": {"dopant": "Tl", "codopant": "Ga", "share": 75}, "added_cations_1e14_per_cm2": {"Ga": 5.44, "Tl": 1.81}, "method": "Learned potentials made this structure. NEP89 quenched the two films, and PET-MAD relaxed them, and then, with every mass set to 25 u, melted the middle of the stack at 5000 K, held it at 3200 K for 4.5 ps, cooled it to 1400 K in 9 ps and then to 100 K, and relaxed it. r²SCAN at 500 eV (PAW, Γ point, dipole correction) then relaxed it for up to 12 steps, towards 0.12 eV/Å. Atoms tagged 0 stayed where the potentials put them, and those tagged 2 moved as one body. The undoped stacks' and crystalline oxides' values were calculated beforehand in the DFT code, with the same PAW files. A threshold shift is the vacuum step of a blank, which is the same stack with a layer of HfO₂, less this stack's.", "check_against_measurements": "This method missed its check: for six elements, differences between mean shifts were 0.32 V off, where 0.25 was allowed and predicting no change gives 0.44. That supports a large change's direction, and not its size. The other quantities are unchecked. No measured shift was compared for Ga. No measured shift was compared for Tl.", "limits": "There is no silicon channel, gate metal or fixed charge, and the layer was put at the interface by hand. The potentials have no explicit long-range electrostatics. PET-MAD's energies favour large dipoles more than r²SCAN's do, so it probably exaggerates differences between layers. The slab's free faces can set its gap. The melt's height is fixed by an assumed volume for each oxide, which the added thickness mostly repeats.", "note": "This is one small glass. Its step scatters from glass to glass by 0.6 to 1.2 V, depending on the layer, so only the mean of many is a prediction. A state's shares are as the DFT code divides it among the atoms, and another division would give other shares.", "zero_of_the_shifts": "The blank only adds HfO₂ to HfO₂, which should shift nothing, yet its vacuum step lies 0.26 ± 0.05 V from that of the stack with no layer, for an unknown cause. So the zero of these shifts is unsure by about that much, and those from the blank were mostly more negative than the measured ones.", "threshold_shift_of_all_cells_V": {"mean": -0.435, "standard_error": 0.077, "cells": 125, "mean_from_the_stack_with_no_layer": -0.174}, "r2SCAN": {"vacuum_step_hafnia_less_silica_eV": 0.536, "slab_gap_eV": 3.567, "highest_filled_state_shares": {"Si": 0.0, "O": 0.95, "Hf": 0.05, "Ga": 0.0, "Tl": 0.0}, "lowest_empty_state_shares": {"Si": 0.21, "O": 0.61, "Hf": 0.14, "Ga": 0.03, "Tl": 0.01}, "threshold_shift_V": -1.932, "largest_force_left_eV_per_angstrom": 0.054, "dopants": {"Ga": {"effective_coordination_number": 4.17, "oxygen_bond_angstrom": 1.876, "share_of_its_oxygens_on_Si": 0.18, "share_of_its_oxygens_on_Hf": 0.77}, "Tl": {"effective_coordination_number": 3.09, "oxygen_bond_angstrom": 2.618, "share_of_its_oxygens_on_Si": 0.14, "share_of_its_oxygens_on_Hf": 0.86}}, "Si_O_Si_bridges": 43, "oxygens_on_one_Si": 10, "O_O_bonds": 0}, "structure_from_the_learned_potentials": {"cell_angstrom": [10.5, 10.5, 28.0], "elements": "Si O O Si O O O O O O O O O O Si O O O O Si O Si O Si O O O Si O O Si O Si Si O O O O O Si O O Si Si Si Si Si O O O O O O Si Si O O O Si Si Si Si O O O O O O Si Si O O O O Hf O O Hf Hf O O Hf O O O O O Hf Hf O O Hf Hf O O Hf O O O O O Hf O O O Hf Hf Hf O O Hf O O O Hf O O O O O O O O Hf O Hf Hf Hf Hf O O O O O O O O Hf Hf Hf Hf O O O Ga O Ga Ga O O O Ga O O O O Tl Ga Tl O O Ga", "tags": "100111110011010010000000101011011001100100010100000110010011110011111001221221222221111112221121211121212221121212221122112211212111221212221111111111111111111111", "positions_angstrom": [[6.123, 5.851, 9.483], [6.033, 1.217, 6.083], [3.886, 8.082, 8.399], [7.975, 5.116, 12.699], [2.011, 9.97, 11.078], [1.459, 5.99, 11.691], [10.481, 0.039, 9.448], [8.869, 3.382, 9.127], [4.447, 2.524, 7.81], [1.002, 2.716, 5.047], [4.955, 6.438, 10.461], [7.274, 1.805, 10.467], [8.086, 0.843, 7.769], [1.404, 8.056, 9.469], [3.244, 1.565, 8.34], [6.092, 9.52, 7.616], [0.26, 3.649, 11.804], [9.304, 9.105, 7.818], [6.905, 5.936, 5.812], [1.547, 9.244, 5.65], [5.449, 5.414, 8.062], [9.769, 4.477, 8.279], [0.288, 3.91, 7.179], [2.596, 6.413, 5.773], [9.176, 1.156, 12.301], [10.462, 9.365, 5.371], [8.125, 9.957, 10.252], [6.982, 0.121, 6.786], [3.184, 0.048, 15.033], [6.553, 4.356, 9.949], [2.14, 1.703, 5.661], [9.268, 5.949, 11.91], [5.192, 6.703, 12.054], [4.805, 9.402, 8.586], [7.857, 9.764, 5.717], [10.184, 8.567, 11.212], [5.269, 8.247, 12.513], [8.753, 5.523, 7.589], [1.642, 5.239, 5.175], [3.529, 0.243, 10.843], [5.622, 3.816, 5.911], [9.032, 7.354, 5.754], [8.516, 5.862, 6.025], [7.863, 0.687, 11.506], [4.952, 2.414, 6.259], [0.741, 9.306, 10.263], [9.152, 8.893, 6.183], [4.192, 6.049, 5.754], [2.104, 0.169, 5.109], [2.278, 7.878, 5.068], [9.487, 4.816, 5.164], [3.102, 1.59, 9.965], [1.837, 5.779, 14.351], [5.515, 5.344, 6.426], [2.284, 7.912, 8.151], [4.746, 9.8, 10.204], [2.138, 6.531, 7.328], [2.01, 1.713, 7.297], [8.969, 10.344, 8.812], [2.406, 6.389, 12.95], [0.187, 5.112, 11.211], [7.727, 3.338, 10.299], [3.814, 0.082, 8.177], [1.738, 9.137, 7.254], [0.024, 5.213, 9.58], [3.947, 5.92, 12.729], [7.335, 6.946, 9.706], [3.788, 0.524, 12.379], [6.308, 9.287, 13.31], [0.465, 4.179, 5.589], [3.65, 2.209, 5.312], [10.327, 3.286, 14.73], [7.266, 10.007, 22.887], [2.018, 2.996, 22.904], [7.046, 8.19, 18.778], [2.018, 10.001, 22.892], [4.461, 6.493, 22.953], [1.314, 7.71, 15.348], [5.89, 2.996, 21.413], [9.705, 3.0, 22.95], [7.265, 3.003, 22.881], [0.645, 10.001, 21.421], [9.707, 6.503, 22.944], [1.08, 4.851, 17.151], [5.808, 9.638, 14.772], [5.778, 1.093, 17.183], [3.236, 6.754, 18.72], [4.565, 2.91, 17.223], [7.182, 4.664, 18.652], [2.018, 6.503, 22.903], [4.462, 2.991, 22.948], [0.647, 3.002, 21.43], [4.498, 6.773, 16.919], [8.926, 8.095, 18.391], [10.031, 4.751, 21.135], [4.556, 10.072, 16.557], [2.054, 8.249, 20.941], [0.924, 10.101, 19.327], [6.43, 10.037, 19.319], [3.212, 7.953, 16.049], [7.302, 8.25, 20.936], [9.871, 6.444, 17.684], [10.029, 8.252, 21.129], [0.726, 6.413, 19.305], [2.057, 4.753, 20.948], [8.56, 8.251, 22.518], [3.31, 1.244, 22.526], [2.078, 1.236, 18.746], [10.179, 6.412, 15.628], [7.304, 4.759, 20.932], [1.994, 8.361, 18.833], [4.461, 9.993, 22.951], [9.149, 4.438, 18.324], [9.707, 10.001, 22.944], [8.557, 1.251, 22.515], [7.301, 1.252, 20.929], [0.82, 1.71, 17.025], [6.176, 6.392, 19.26], [10.03, 1.254, 21.131], [4.774, 1.244, 21.129], [0.668, 9.372, 14.609], [6.143, 2.958, 19.223], [4.779, 4.747, 21.138], [3.31, 8.243, 22.526], [8.625, 1.55, 18.121], [2.177, 10.082, 13.439], [8.557, 4.751, 22.518], [8.371, 7.825, 11.242], [5.892, 9.997, 21.418], [3.482, 3.012, 15.42], [6.455, 3.925, 16.855], [0.784, 8.04, 17.249], [2.054, 1.256, 20.941], [4.778, 8.245, 21.135], [0.812, 2.916, 19.316], [7.267, 6.502, 22.897], [6.64, 0.159, 12.418], [0.648, 6.502, 21.426], [5.896, 6.497, 21.423], [3.313, 4.744, 22.531], [2.343, 4.862, 18.749], [2.34, 7.976, 13.26], [6.707, 6.067, 12.293], [5.48, 6.177, 15.33], [2.133, 1.726, 15.564], [3.297, 1.235, 17.119], [9.978, 2.749, 18.047], [7.008, 5.328, 15.705], [7.76, 6.19, 17.196], [8.033, 4.912, 14.253], [8.053, 3.738, 11.864], [0.571, 4.762, 15.346], [3.974, 4.861, 17.427], [3.354, 9.687, 18.312], [5.654, 8.414, 17.305], [1.343, 1.417, 13.725], [4.699, 2.853, 13.321], [10.376, 2.397, 13.115], [9.221, 10.3, 16.316], [3.301, 2.982, 18.879], [7.751, 8.513, 12.945], [6.948, 1.253, 18.775]]}, "structure_after_r2SCAN": {"cell_angstrom": [10.5, 10.5, 28.0], "elements": "Si O O Si O O O O O O O O O O Si O O O O Si O Si O Si O O O Si O O Si O Si Si O O O O O Si O O Si Si Si Si Si O O O O O O Si Si O O O Si Si Si Si O O O O O O Si Si O O O O Hf O O Hf Hf O O Hf O O O O O Hf Hf O O Hf Hf O O Hf O O O O O Hf O O O Hf Hf Hf O O Hf O O O Hf O O O O O O O O Hf O Hf Hf Hf Hf O O O O O O O O Hf Hf Hf Hf O O O Ga O Ga Ga O O O Ga O O O O Tl Ga Tl O O Ga", "tags": "100111110011010010000000101011011001100100010100000110010011110011111001221221222221111112221121211121212221121212221122112211212111221212221111111111111111111111", "positions_angstrom": [[6.187, 5.814, 9.457], [6.033, 1.217, 6.083], [3.886, 8.082, 8.399], [8.071, 5.016, 12.61], [2.058, 9.948, 10.966], [1.609, 5.821, 11.496], [10.48, 0.051, 9.424], [8.885, 3.328, 9.048], [4.447, 2.524, 7.81], [1.002, 2.716, 5.047], [5.035, 6.412, 10.426], [7.259, 1.74, 10.375], [8.086, 0.843, 7.769], [1.36, 8.029, 9.433], [3.244, 1.565, 8.34], [6.092, 9.52, 7.616], [0.329, 3.513, 11.657], [9.304, 9.105, 7.818], [6.905, 5.936, 5.812], [1.547, 9.244, 5.65], [5.449, 5.414, 8.062], [9.769, 4.477, 8.279], [0.288, 3.91, 7.179], [2.596, 6.413, 5.773], [9.19, 1.054, 12.143], [10.462, 9.365, 5.371], [8.114, 9.889, 10.183], [6.982, 0.121, 6.786], [3.154, -0.247, 14.906], [6.58, 4.298, 9.878], [2.14, 1.703, 5.661], [9.393, 5.858, 11.884], [5.288, 6.611, 12.022], [4.805, 9.402, 8.586], [7.857, 9.764, 5.717], [10.218, 8.578, 11.204], [5.333, 8.159, 12.442], [8.753, 5.523, 7.589], [1.642, 5.239, 5.175], [3.567, 0.25, 10.819], [5.622, 3.816, 5.911], [9.032, 7.354, 5.754], [8.516, 5.862, 6.025], [7.846, 0.612, 11.408], [4.952, 2.414, 6.259], [0.746, 9.308, 10.22], [9.152, 8.893, 6.183], [4.192, 6.049, 5.754], [2.104, 0.169, 5.109], [2.278, 7.878, 5.068], [9.487, 4.816, 5.164], [3.126, 1.606, 9.959], [1.856, 5.571, 14.125], [5.515, 5.344, 6.426], [2.284, 7.912, 8.151], [4.794, 9.814, 10.183], [2.138, 6.531, 7.328], [2.01, 1.713, 7.297], [8.97, 10.342, 8.799], [2.509, 6.22, 12.789], [0.269, 5.002, 11.142], [7.742, 3.265, 10.214], [3.814, 0.082, 8.177], [1.738, 9.137, 7.254], [0.025, 5.202, 9.537], [4.06, 5.768, 12.643], [7.421, 6.884, 9.647], [3.818, 0.473, 12.354], [6.358, 9.213, 13.217], [0.465, 4.179, 5.589], [3.65, 2.209, 5.312], [10.244, 3.121, 14.521], [7.245, 9.721, 22.603], [1.997, 2.71, 22.621], [7.053, 7.898, 18.514], [1.997, 9.714, 22.609], [4.44, 6.207, 22.67], [1.279, 7.493, 15.11], [5.87, 2.71, 21.129], [9.684, 2.714, 22.667], [7.244, 2.717, 22.597], [0.624, 9.715, 21.137], [9.686, 6.217, 22.661], [1.078, 4.595, 16.89], [5.866, 9.535, 14.674], [5.827, 0.868, 16.962], [3.224, 6.486, 18.481], [4.596, 2.669, 17.062], [7.198, 4.4, 18.425], [1.997, 6.217, 22.619], [4.441, 2.705, 22.665], [0.626, 2.716, 21.146], [4.473, 6.511, 16.707], [8.942, 7.856, 18.173], [10.01, 4.465, 20.851], [4.608, 9.859, 16.398], [2.033, 7.962, 20.657], [0.906, 9.828, 19.038], [6.429, 9.756, 19.023], [3.156, 7.638, 15.842], [7.281, 7.964, 20.652], [9.861, 6.216, 17.429], [10.008, 7.966, 20.845], [0.711, 6.141, 19.022], [2.036, 4.467, 20.664], [8.539, 7.965, 22.234], [3.289, 0.957, 22.242], [2.08, 0.955, 18.507], [10.167, 6.187, 15.365], [7.283, 4.472, 20.648], [1.986, 8.098, 18.566], [4.44, 9.707, 22.667], [9.148, 4.182, 18.021], [9.686, 9.715, 22.66], [8.536, 0.965, 22.231], [7.28, 0.966, 20.645], [0.844, 1.45, 16.758], [6.142, 6.107, 18.98], [10.009, 0.968, 20.847], [4.753, 0.958, 20.846], [0.622, 9.145, 14.346], [6.13, 2.694, 18.945], [4.758, 4.461, 20.854], [3.289, 7.957, 22.243], [8.636, 1.326, 17.854], [2.17, 9.895, 13.294], [8.536, 4.465, 22.234], [8.45, 7.729, 11.208], [5.871, 9.711, 21.135], [3.532, 2.744, 15.19], [6.449, 3.709, 16.621], [0.747, 7.809, 16.99], [2.033, 0.97, 20.657], [4.757, 7.959, 20.852], [0.802, 2.65, 19.032], [7.246, 6.216, 22.613], [6.641, 0.092, 12.334], [0.627, 6.216, 21.142], [5.876, 6.211, 21.14], [3.292, 4.458, 22.247], [2.332, 4.592, 18.501], [2.407, 7.806, 13.052], [6.844, 6.028, 12.194], [5.471, 5.978, 15.08], [2.178, 1.486, 15.367], [3.348, 1.01, 16.927], [9.997, 2.509, 17.743], [6.975, 5.136, 15.53], [7.747, 5.996, 17.001], [8.073, 4.747, 14.142], [8.139, 3.668, 11.741], [0.584, 4.549, 15.112], [3.946, 4.591, 17.166], [3.344, 9.448, 18.103], [5.629, 8.147, 17.068], [1.35, 1.235, 13.56], [4.866, 2.741, 13.264], [10.409, 2.235, 12.949], [9.207, 9.999, 16.178], [3.298, 2.729, 18.671], [7.814, 8.473, 12.86], [6.987, 0.98, 18.552]]}, "run_times": ["melt and quench of 2 cells with the learned potential PET-MAD, 64 runs (162 atoms): 3,101 to 7,456 s each on 4 vCPUs (AMD EPYC, Intel Xeon).", "r²SCAN relaxation, 126 runs (162 atoms): 112 to 1,014 s each on 16 vCPUs (AMD EPYC, Intel Xeon).", "HSE06 single point, 4 runs (162 atoms): 435 to 557 s each on 16 vCPUs (AMD EPYC)."]}